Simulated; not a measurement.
{"formula": "SiO2", "space_group": "C2/m", "property": "Bader charges", "method": {"name": "r²SCAN, with Bader's analysis of the density", "program": "our DFT code", "known_error": "In our tests on over 100 crystals, our DFT code's and VASP's mean charges of an element differed by 0.01 e in the median, and by about 0.3 e at most, in perchlorates, where our DFT code's match a calculation with all the electrons."}, "notes": ["A Bader charge is not an oxidation state: in a salt it's usually smaller, and in an alloy it also counts how the atoms share the space.", "Our own script averages the atoms' charges, and gives any maximum of the density on a bond between two like atoms of a non-metal or metalloid to those atoms.", "The remaining notes are on the crystal's structure and ground state.", "The gap in r²SCAN is typically 20 to 30% too narrow, by our tests."], "caution": "The crystal's structure or ground state is in some doubt; see the notes after the results.", "values": {"mean_charges_e": {"Si": 3.37, "O": -1.69}, "mean_basin_volumes_Å3": {"Si": 2.7, "O": 18.5}}, "structure": {"cell": {"a": 25.584, "b": 5.234, "c": 12.194, "beta": 108.96}, "sites": [["Si", "4i", 0.0638, 0, 0.4121], ["Si", "4i", 0.0684, 0, 0.6682], ["Si", "4i", 0.2827, 0, 0.7199], ["Si", "4i", 0.2826, 0, 0.9821], ["Si", "4i", 0.2877, 0, 0.3604], ["Si", "4i", 0.3698, 0, 0.2143], ["Si", "4i", 0.376, 0, 0.6169], ["O", "4e", 0.25, 0.25, 0], ["O", "4i", 0.0024, 0, 0.6327], ["O", "4i", 0.0866, 0, 0.5526], ["O", "4i", 0.2872, 0, 0.8541], ["O", "4i", 0.3187, 0, 0.2646], ["O", "4i", 0.3322, 0, 0.488], ["O", "4i", 0.3444, 0, 0.0747], ["O", "4i", 0.3442, 0, 0.7113], ["O", "8j", 0.0855, 0.2504, 0.3641], ["O", "8j", 0.0926, 0.2503, 0.7436], ["O", "8j", 0.2497, 0.2503, 0.3446]], "relaxed_in": "r²SCAN", "starting_structure": "a calculated one from the Materials Project"}, "ground_state": {"method": "r²SCAN", "program": "our DFT code", "energy_above_hull_meV_per_atom": 19, "magnetic_order": "none"}, "notes_on_the_results": {"notes": ["The basins leave out 28% of the cell, where the density is under 0.001 electrons per bohr³.", "The remaining notes are on the crystal's structure and ground state.", "The crystal lies 19 meV per atom above another structure of this formula, a measured one (COD 9005017) in space group P3_221."]}, "run_times": {"this_property": ["Our DFT code, r²SCAN single point with Bader charges (42 atoms, 60 k-points): 27 s on 16 vCPUs (AMD EPYC)."]}}